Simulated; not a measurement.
{"material": "amorphous Si₇₇B₂₃ oxynitride with 50% N", "nominal_atomic_percent": {"B": 9.17, "N": 30.06, "O": 30.06, "Si": 30.7}, "how_its_cells_were_made": "The learned potential PET-MAD-S 1.6 cooled 6 melts of about 101 atoms (starting temperature 4000 to 4400 K) at 110 to 120 K/ps, with its pressure corrected to DFT's, to 45% of their starting temperature, and then to 300 K in a few ps. VASP, in r²SCAN+rVV10 without spin, then relaxed each glass's atoms and volume at 0 K. Springs kept the hot anions from pairing. So fast a quench leaves more disorder than a real glass has, and the composition may really crystallise or unmix.", "caution": "Some of these results are doubtful; see the notes after them.", "cell": "Number 3 of 6. One cell's values scatter about the glass's.", "atoms_in_the_cell": {"B": 9, "N": 31, "O": 31, "Si": 32}, "structure": {"method": "A learned potential's quench, last relaxed in r²SCAN+rVV10 by our DFT code.", "cubic_cell_side_angstrom": 10.684, "positions_angstrom": {"B": [[4.54, 6.01, 3.05], [6.5, 5.33, 1.91], [9.72, 2.71, 2.56], [9.78, 0.76, 5.73], [5.21, 2.36, 4.37], [2.31, 6.41, 2.54], [1.99, 7.68, 7.98], [5.02, 0.14, 5.68], [0.82, 5.54, 6.65]], "N": [[2.35, 7.42, 9.36], [9.02, 2.45, 1.21], [6.08, 1.91, 9.25], [4.12, 3.27, 4.73], [3.16, 5.69, 3.46], [7.93, 1.01, 7.54], [10.56, 1.78, 3.31], [9.3, 6.2, 1.71], [3.15, 2.92, 2.29], [7.92, 3.63, 7.61], [8.54, 0.35, 5.06], [8.12, 7.76, 9.89], [4.49, 9.62, 2.73], [8.83, 6.31, 7.56], [8.13, 0.08, 10.34], [5.73, 1.36, 5.28], [10.63, 4.92, 5.89], [6.34, 5.01, 8.87], [2.62, 7.69, 1.81], [7.25, 8.9, 3.97], [9.99, 2.19, 6.11], [1.85, 8.84, 7.09], [6.05, 9.95, 6.19], [1.36, 6.36, 7.59], [6.31, 9.07, 1.15], [2.05, 0.03, 2.43], [9.66, 3.89, 3.42], [5.13, 5.02, 2.28], [8.72, 4.91, 10.03], [4.34, 0.89, 0.83], [8.52, 6.22, 4.55]], "O": [[7.4, 4.65, 2.61], [1.45, 4.36, 9.3], [5.21, 3.31, 0.48], [3.97, 7.95, 5.85], [10.14, 8.74, 8.25], [1.19, 5.72, 2.25], [2.22, 8.87, 4.31], [10.33, 7.74, 5.85], [3.66, 10.58, 5.68], [6.79, 6.22, 0.92], [3.79, 9.25, 0.01], [10.15, 9.73, 3.41], [0.33, 6.42, 10.44], [3.31, 2.35, 9.53], [2.68, 3.47, 7.14], [6.31, 7.09, 5.9], [4.24, 5.42, 6.25], [3.83, 4.84, 9.03], [4.46, 6.66, 10.66], [0.14, 4.04, 0.68], [8.09, 0.17, 2.31], [6.31, 9.8, 9.16], [9.73, 2.54, 9.15], [5.65, 2.39, 3.06], [5.25, 7.18, 3.24], [1.52, 3.51, 4.51], [10.66, 10.48, 6.17], [10.43, 0.18, 1.11], [8.02, 8.68, 6.96], [5.22, 3.16, 7.17], [4.93, 7.12, 8.16]], "Si": [[6.93, 8.57, 5.72], [0.07, 5.59, 1.13], [3.24, 7.74, 0.12], [7.13, 0.57, 9.01], [8.05, 5.11, 8.46], [8.76, 5.34, 3.21], [4.85, 3.39, 2.04], [0.15, 8.98, 6.78], [8.74, 7.89, 8.21], [6.35, 3.37, 8.26], [2.84, 3.93, 3.73], [4.88, 6.86, 6.56], [2.91, 9.12, 5.77], [4.98, 5.94, 9.28], [2.83, 9.14, 2.83], [9.45, 6.31, 5.86], [8.53, 10.06, 3.66], [8.3, 6.32, 0.3], [9.53, 3.44, 10.55], [3.07, 1.27, 1.93], [1.35, 6.0, 9.27], [5.95, 8.6, 2.84], [4.74, 2.04, 10.28], [10.59, 3.24, 4.74], [7.15, 0.62, 6.01], [8.89, 0.75, 1.01], [2.79, 3.67, 8.75], [7.28, 9.21, 10.41], [0.29, 0.27, 2.65], [9.06, 2.38, 7.59], [4.82, 9.93, 1.06], [4.05, 3.83, 6.32]]}}, "density": {"method": "The volume that VASP's r²SCAN+rVV10 gave after the learned potential's quench.", "known_error": "It was 4% from the measured density (root mean square) in 45 oxide glasses and dense films.", "g_per_cm3": 2.62}, "thermal_conductivity": {"method": "Calculated by the harmonic theory of Allen and Feldman, in r²SCAN+rVV10 without spin, by our plane-wave PAW DFT code. That relaxed the cell's atoms again at its volume, to 0.003 eV/Å, and found its force constants by perturbation theory, at 500 eV and Γ. They were interpolated to 4×4×4 wavevectors, with the long-ranged forces of the Born charges. A mode's diffusivity sums its couplings to the others by the heat flux, and we gave that sum's delta function a Gaussian's standard deviation of 1.8 meV, which is four spacings of the lower half of the modes. The modes have Bose–Einstein statistics, and the structure is frozen at every temperature. Anharmonicity, the long free paths of sound waves, any electrons' heat and a film's interfaces are left out.", "known_error": "It usually reads low, and it failed its check on films. For about 55 bulk oxide glasses at room temperature, it gave a median 0.8 of the measured value, and 0.65 to 1.1 for eight in ten. About a quarter of those were measured as diffusivities, which we multiplied by our own heat capacities. For 19 oxide and nitride films the median was 0.8 too, but that range was 0.5 to 1.6, and it predicted the changes between one laboratory's films no better than assuming none. In–Zn and In–Ga–Zn oxides read 0.45 to 0.75, and no oxide of Hf or Zr could be checked. Other temperatures are nearly unchecked, and the cold values can be much lower still, as Si₃N₄'s was at 100 K.", "at_300_k_w_per_m_k": 1.04, "along_x_y_and_z_at_300_k_w_per_m_k": [0.948, 1.09, 1.08], "by_temperature_w_per_m_k": {"100 K": 0.407, "150 K": 0.632, "200 K": 0.806, "250 K": 0.939, "300 K": 1.04, "400 K": 1.18, "500 K": 1.27, "600 K": 1.33}}, "dielectric_response": {"method": "Perturbation theory in r²SCAN+rVV10 by our DFT code, on a shifted 2×2×2 mesh, with the ions' part from the harmonic modes at Γ. One soft mode can dominate that part in a cell.", "known_error": "These weren't themselves checked against measurements. In 356 oxide cells both constants were a median 2% above those of a method in VASP, whose static constant erred by about 25% against measured oxides. That one was 1.6 to 1.8 times too high for five of nine films with much La or Zr, and only 0.4 to 0.6 of the four highest measured constants, those of Nb₂O₅, SrTa₂O₆, LaLuO₃ and a bismuth borate.", "electronic_dielectric_constant": 3.09, "static_dielectric_constant": 6.35, "mean_born_charges_e": {"B": 2.08, "N": -2.15, "O": -1.79, "Si": 3.23}}, "notes_on_the_results": {"caution": ["In this cell, as last relaxed in r²SCAN+rVV10 by our DFT code, boron has only two neighbours within 2 Å at 1 of 9 sites. The learned potential's fast quench often leaves such atoms, which a real glass needn't have. In r²SCAN+rVV10, cells with them typically have a harmonic mode at 1,800 to 2,100 cm⁻¹, which cells without them lack."]}, "run_times": ["r²SCAN+rVV10 relaxation, perturbation theory with a field and Allen–Feldman sums in our DFT code (103 atoms): 373 s on 16 vCPUs (AMD EPYC)."]}